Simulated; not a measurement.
{"formula": "RuPdGaAl", "space_group": "Pmmm", "property": "relaxed structure and formation energy", "method": {"name": "r²SCAN", "program": "dft", "known_error": "On alloys and other crystals with few anions or none in our tests, it missed measured formation enthalpies by 0.05 eV per atom and volumes by 1.5% on average. Its competing phases and elements may have used any of our builds. Put on one zero, their energies agreed within 0.13 meV per atom in nine of ten, but about one magnetic run in fifty ended in another state."}, "notes": ["A learned potential took the relaxation's first steps, and DFT finished it. No distortion of lower symmetry was looked for, except any that an order of spins or orbitals brings, so the crystal may be unstable against one.", "The hull is built from a list of measured and predicted phases of these elements, in the same method. Most of those were relaxed by a learned potential and then loosely by DFT, which in a few left the potential's cell as it was.", "In our tests the cohesive energies of 22 transition metals missed by 0.4 eV per atom on average, and a compound carries its elements' errors in proportion.", "The states at the Fermi level are averaged over about 0.1 eV.", "Our list of phases has no other structure of this formula, so none was compared."], "structure": {"cell": {"a": 3.08, "b": 4.203, "c": 4.226}, "sites": [["Ru", "1a", 0, 0, 0], ["Pd", "1g", 0, 0.5, 0.5], ["Ga", "1f", 0.5, 0.5, 0], ["Al", "1d", 0.5, 0, 0.5]], "relaxed_in": "r²SCAN", "before_relaxation": {"source": "a calculated one from the Alexandria database", "space_group": "Pmmm", "cell": {"a": 3.105, "b": 4.246, "c": 4.265}, "sites": [["Ru", "1a", 0, 0, 0], ["Pd", "1g", 0, 0.5, 0.5], ["Ga", "1f", 0.5, 0.5, 0], ["Al", "1d", 0.5, 0, 0.5]]}}, "values": {"formation_energy_eV_per_atom": -0.702, "energy_above_hull_meV_per_atom": 26, "cohesive_energy_eV_per_atom": 4.91, "band_gap_eV": 0.0, "states_at_fermi_level_per_eV_per_atom": 0.27, "unenhanced_sommerfeld_coefficient_mJ_per_K2_per_mol_of_atoms": 0.64, "density_g_per_cm3": 9.23, "volume_Å3_per_atom": 13.67, "magnetic_order": "none", "dimensions_of_bonding": 3, "is_polar": false, "nearest_neighbours_Å": {"Pd–Al": 2.61, "Ru–Ga": 2.61}, "neighbours": {"Ru": "4 Ga at 2.61 Å, 4 Al at 2.61 Å, 4 Pd at 2.98 Å and 2 Ru at 3.08 Å", "Pd": "4 Al at 2.61 Å, 4 Ga at 2.61 Å, 4 Ru at 2.98 Å and 2 Pd at 3.08 Å", "Ga": "4 Ru at 2.61 Å, 4 Pd at 2.61 Å and 4 Al at 2.98 Å", "Al": "4 Pd at 2.61 Å, 4 Ru at 2.61 Å and 4 Ga at 2.98 Å"}, "shortest_distances_of_other_pairs_Å": {"Ga–Ga": 3.08, "Al–Al": 3.08}, "lowest_mixture_of_other_formulas": [{"formula": "Ru2PdAl3", "space_group": "Cmmm", "share_of_atoms": 0.5, "formation_energy_eV_per_atom": -0.881, "structure_is_by_analogy": true}, {"formula": "PdGa", "space_group": "P2_13", "share_of_atoms": 0.25, "formation_energy_eV_per_atom": -0.656, "structure_is_from": "the Materials Project"}, {"formula": "Ru2PdGa3", "space_group": "Cmmm", "share_of_atoms": 0.25, "formation_energy_eV_per_atom": -0.494, "structure_is_by_analogy": true}], "energy_above_that_mixture_meV_per_atom": 26}, "notes_on_the_results": {"notes": ["The formation energy is relative to hcp Ru, fcc Pd (ferromagnetic in r²SCAN, unlike the real metal; the moments lower that metal by about 10 meV per Pd atom), α-Ga and fcc Al.", "No lower state came from starting with parallel spins."]}, "run_times": {"relaxation_and_ground_state": ["The learned potential PET-MAD, first guess at the structure, which DFT may not use (4 atoms): 10 s on 4 vCPUs (AMD EPYC).", "r²SCAN single point, 4 runs (4 atoms): from 5 s (588 k-points, light settings) to 10 s (588 k-points, spin-polarised, light settings) on 4 vCPUs (AMD EPYC), summing to 30 s.", "r²SCAN relaxation (4 atoms, 686 k-points, 5 steps): 12 s on 4 vCPUs (AMD EPYC).", "r²SCAN relaxation (4 atoms, 3,630 k-points, 5 steps): 15 s on 16 vCPUs (AMD EPYC).", "r²SCAN single point with band energies (4 atoms, 784 k-points, bands at 606 k-points): 14 s on 4 vCPUs (AMD EPYC).", "Together these used 8.4 vCPU-minutes."]}}